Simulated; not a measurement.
{"formula": "TlLa5S8", "space_group": "I-4", "property": "relaxed structure and formation energy", "method": {"name": "r²SCAN", "program": "dft", "known_error": "On compounds other than oxides and halides in our tests, it missed measured formation enthalpies by 0.06 eV per atom and volumes by 1.6% on average. Its competing phases and elements may have used any of our builds. Put on one zero, their energies agreed within 0.13 meV per atom in nine of ten, but about one magnetic run in fifty ended in another state."}, "notes": ["A learned potential took the relaxation's first steps, and DFT finished it. No distortion of lower symmetry was looked for, except any that an order of spins or orbitals brings, so the crystal may be unstable against one.", "The values with spin–orbit coupling rest on a further run, with no atom moved. All the others leave it out.", "The hull is built from a list of measured and predicted phases of these elements, in the same method. Most of those were relaxed by a learned potential and then loosely by DFT, which in a few left the potential's cell as it was.", "Without spin–orbit coupling, which lowers free atoms of Tl, Pb, Bi and Po, the cohesive energy is too high.", "A label such as La1 counts that element's sites, in the structure's order.", "Our list of phases has no other structure of this formula, so none was compared.", "The relaxed crystal is itself among the listed phases, one from the Materials Project.", "The gap in r²SCAN is typically 20 to 30% too narrow, by our tests."], "values": {"formation_energy_eV_per_atom": -2.286, "energy_above_hull_meV_per_atom": 10, "cohesive_energy_eV_per_atom": 5.53, "band_gap_eV": 1.71, "gap_is_direct": false, "least_direct_gap_eV": 2.07, "density_g_per_cm3": 5.56, "volume_Å3_per_atom": 24.66, "magnetic_order": "none", "formation_energy_with_spin_orbit_eV_per_atom": -2.277, "band_gap_with_spin_orbit_eV": 1.7, "least_direct_gap_with_spin_orbit_eV": 2.05, "dimensions_of_bonding": 3, "is_polar": false, "nearest_neighbours_Å": {"La–S": 2.88, "Tl–S": 3.11}, "neighbours": {"Tl": "8 S (4 at 3.11 and 4 at 3.26 Å)", "La1": "8 S (4 at 2.94 and 4 at 3.09 Å)", "La2": "8 S at 2.88 to 3.28 Å", "S1": "5 La at 2.88 to 3.28 Å and 1 Tl at 3.26 Å", "S2": "5 La at 2.92 to 3.12 Å and 1 Tl at 3.11 Å"}, "lowest_mixture_of_other_formulas": [{"formula": "La2S3", "space_group": "Pnma", "share_of_atoms": 0.714, "formation_energy_eV_per_atom": -2.517, "structure_is_from": "the Materials Project"}, {"formula": "TlLaS2", "space_group": "R-3m", "share_of_atoms": 0.286, "formation_energy_eV_per_atom": -1.747, "structure_is_by_analogy": true}], "energy_above_that_mixture_meV_per_atom": 10}, "measured": ["Measured on TlLa5S8 (Th3P4 type, I-43d): density 5.63 g/cm³ (X-ray density)."], "structure": {"cell": {"a": 8.886, "c": 8.743}, "sites": [["Tl", "2a", 0, 0, 0], ["La", "2c", 0, 0.5, 0.25], ["La", "8g", 0.1346, 0.2525, 0.6299], ["S", "8g", 0.0741, 0.1842, 0.3136], ["S", "8g", 0.0777, 0.3373, 0.9476]], "relaxed_in": "r²SCAN", "before_relaxation": {"source": "a calculated one from the Materials Project", "space_group": "I-4", "cell": {"a": 8.876, "c": 8.74}, "sites": [["Tl", "2a", 0, 0, 0], ["La", "2c", 0, 0.5, 0.25], ["La", "8g", 0.1337, 0.2522, 0.6302], ["S", "8g", 0.0746, 0.1841, 0.3136], ["S", "8g", 0.0777, 0.3376, 0.948]]}}, "notes_on_the_results": {"notes": ["Through its 8 S, Tl shares faces with 8 La, edges with 4 La, and corners with 8 La. Through its 8 S, La1 shares faces with 8 La, edges with 4 Tl, and corners with 8 La. Through its 8 S, La2 shares faces with 2 Tl and 6 La, edges with 4 La, and corners with 2 Tl and 6 La.", "The formation energy is relative to hcp Tl, double hcp La and orthorhombic S₈.", "No moments survive from a start with parallel spins.", "The band gap is indirect, from the zone-boundary point k = (0.5, 0.5, 0) to Γ. The least direct gap lies at the zone-boundary point k = (0.5, 0.5, 0). Here k is in the reciprocal axes of the conventional cell."]}, "run_times": {"relaxation_and_ground_state": ["r²SCAN single point, 2 runs (14 atoms, 3×3×3 k-mesh): 13 s and 21 s (spin-polarised) on 4 vCPUs (Intel Xeon).", "r²SCAN relaxation (14 atoms, 3×3×3 k-mesh, 6 steps): 21 s on 4 vCPUs (Intel Xeon).", "r²SCAN relaxation (14 atoms, 108 k-points, 2 steps): 5 s on 16 vCPUs (AMD EPYC).", "r²SCAN single point with band energies (14 atoms, 3×3×3 k-mesh, bands at 45 k-points): 9 s on 16 vCPUs (AMD EPYC).", "r²SCAN single point with band energies, 2 runs (14 atoms, 3×3×3 k-mesh): 19 s (bands at 8 k-points) and 25 s (bands at 15 k-points) on 4 vCPUs (Intel Xeon).", "r²SCAN+SOC single point with band energies (14 atoms, 3×3×3 k-mesh, bands at 10 k-points): 22 s on 16 vCPUs (Intel Xeon).", "Together these used 16 vCPU-minutes."]}}